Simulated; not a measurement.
{"series": "decomposition of an adsorbed fragment, as the crystal changes (reaction: SiH₂Cl* → SiH₂* + Cl*; face: (001)-2×1; cover of the other sites: none; site: neighbouring atoms of two dimers in one row; other atom's group: Cl)", "what_changes": "the crystal", "about": "These values are gathered from the members' own records, and the series may have further members that aren't given here. A pair of members is compared in the methods that have both. The methods disagree on it if two put it in opposite orders, each by more than any stated margin, and it's otherwise too close to tell if one is within that margin. Signs are counted likewise. A percentage is null where the mean size is within the margin. Agreement between methods doesn't show that they're right.", "quantities": [{"quantity": "the barrier from the lowest earlier minimum on the surface to the saddle, in eV", "methods_and_checks": ["Plane-wave PAW DFT on slabs in the DFT code, with no zero-point terms. A learned potential proposed the structures, r²SCAN+rVV10 converged them, and any other method is a single point on those. This sort of step missed our check against measurements. Against a barrier that we estimated from the measured lifetime of SiH₃ on Si(001) and an assumed prefactor, with zero-point terms added and the lowest of our mechanisms, r²SCAN+rVV10 was 0.34 eV too low (36% of its size). On the same structures the error was 0.34 eV (37%) in HSE06-D3(BJ), 0.53 eV (56%) in rev-vdW-DF2, 0.40 eV (43%) in RPBE. RPBE has no dispersion term, so can put a state that dispersion binds, as it does a large adsorbed molecule, far too high. The methods' agreement is therefore also counted without it."], "members": [{"member": "Ge, at neighbouring atoms of two dimers in one row (Ge–SiH₂Cl and Ge–Cl)", "r²SCAN+rVV10": 0.77, "HSE06-D3(BJ)": 0.77, "rev-vdW-DF2": 0.68, "RPBE": 0.8}, {"member": "Si, at neighbouring atoms of two dimers in one row (Si–SiH₂Cl and Si–Cl)", "note": "Its own record lists a doubt.", "r²SCAN+rVV10": 0.56, "HSE06-D3(BJ)": 0.57, "rev-vdW-DF2": 0.53, "RPBE": 0.7}], "agreement": {"margin": 0.03, "all methods but RPBE": {"on_each_member's_sign": {"agree": 2, "disagree": 0}, "on_each_pair's_order": {"agree": 1, "disagree": 0}}, "all methods": {"on_each_member's_sign": {"agree": 2, "disagree": 0}, "on_each_pair's_order": {"agree": 1, "disagree": 0}}, "HSE06-D3(BJ) against r²SCAN+rVV10": {"on_each_member's_sign": {"agree": 2, "disagree": 0}, "on_each_pair's_order": {"agree": 1, "disagree": 0}, "mean_difference": 0.005, "mean_absolute_difference_as_percent_of_the_mean_size": 0.8, "mean_absolute_difference_in_changes_between_members_as_percent_of_their_mean_size": 4.8}, "rev-vdW-DF2 against r²SCAN+rVV10": {"on_each_member's_sign": {"agree": 2, "disagree": 0}, "on_each_pair's_order": {"agree": 1, "disagree": 0}, "mean_difference": -0.06, "mean_absolute_difference_as_percent_of_the_mean_size": 9.0, "mean_absolute_difference_in_changes_between_members_as_percent_of_their_mean_size": 28.6}, "RPBE against r²SCAN+rVV10": {"on_each_member's_sign": {"agree": 2, "disagree": 0}, "on_each_pair's_order": {"agree": 1, "disagree": 0}, "mean_difference": 0.085, "mean_absolute_difference_as_percent_of_the_mean_size": 12.8, "mean_absolute_difference_in_changes_between_members_as_percent_of_their_mean_size": 52.4}}}, {"quantity": "the largest rise on the whole way from the reactants to the products, any desorption included, in eV", "methods_and_checks": ["Plane-wave PAW DFT on slabs in the DFT code, with no zero-point terms. A learned potential proposed the structures, r²SCAN+rVV10 converged them, and any other method is a single point on those. This sort of step missed our check against measurements. Against a barrier that we estimated from the measured lifetime of SiH₃ on Si(001) and an assumed prefactor, with zero-point terms added and the lowest of our mechanisms, r²SCAN+rVV10 was 0.34 eV too low (36% of its size). On the same structures the error was 0.34 eV (37%) in HSE06-D3(BJ), 0.53 eV (56%) in rev-vdW-DF2, 0.40 eV (43%) in RPBE. RPBE has no dispersion term, so can put a state that dispersion binds, as it does a large adsorbed molecule, far too high. The methods' agreement is therefore also counted without it."], "members": [{"member": "Ge, at neighbouring atoms of two dimers in one row (Ge–SiH₂Cl and Ge–Cl)", "r²SCAN+rVV10": 0.77, "HSE06-D3(BJ)": 0.77, "rev-vdW-DF2": 0.68, "RPBE": 0.8}, {"member": "Si, at neighbouring atoms of two dimers in one row (Si–SiH₂Cl and Si–Cl)", "note": "Its own record lists a doubt.", "r²SCAN+rVV10": 0.56, "HSE06-D3(BJ)": 0.57, "rev-vdW-DF2": 0.53, "RPBE": 0.7}], "agreement": {"margin": 0.03, "all methods but RPBE": {"on_each_member's_sign": {"agree": 2, "disagree": 0}, "on_each_pair's_order": {"agree": 1, "disagree": 0}}, "all methods": {"on_each_member's_sign": {"agree": 2, "disagree": 0}, "on_each_pair's_order": {"agree": 1, "disagree": 0}}, "HSE06-D3(BJ) against r²SCAN+rVV10": {"on_each_member's_sign": {"agree": 2, "disagree": 0}, "on_each_pair's_order": {"agree": 1, "disagree": 0}, "mean_difference": 0.005, "mean_absolute_difference_as_percent_of_the_mean_size": 0.8, "mean_absolute_difference_in_changes_between_members_as_percent_of_their_mean_size": 4.8}, "rev-vdW-DF2 against r²SCAN+rVV10": {"on_each_member's_sign": {"agree": 2, "disagree": 0}, "on_each_pair's_order": {"agree": 1, "disagree": 0}, "mean_difference": -0.06, "mean_absolute_difference_as_percent_of_the_mean_size": 9.0, "mean_absolute_difference_in_changes_between_members_as_percent_of_their_mean_size": 28.6}, "RPBE against r²SCAN+rVV10": {"on_each_member's_sign": {"agree": 2, "disagree": 0}, "on_each_pair's_order": {"agree": 1, "disagree": 0}, "mean_difference": 0.085, "mean_absolute_difference_as_percent_of_the_mean_size": 12.8, "mean_absolute_difference_in_changes_between_members_as_percent_of_their_mean_size": 52.4}}}, {"quantity": "the reaction energy, in eV", "methods_and_checks": ["Plane-wave PAW DFT on slabs in the DFT code, with no zero-point terms. A learned potential proposed the structures, r²SCAN+rVV10 converged them, and any other method is a single point on those. This sort of step missed our check against measurements. Against a barrier that we estimated from the measured lifetime of SiH₃ on Si(001) and an assumed prefactor, with zero-point terms added and the lowest of our mechanisms, r²SCAN+rVV10 was 0.34 eV too low (36% of its size). On the same structures the error was 0.34 eV (37%) in HSE06-D3(BJ), 0.53 eV (56%) in rev-vdW-DF2, 0.40 eV (43%) in RPBE. RPBE has no dispersion term, so can put a state that dispersion binds, as it does a large adsorbed molecule, far too high. The methods' agreement is therefore also counted without it."], "members": [{"member": "Ge, at neighbouring atoms of two dimers in one row (Ge–SiH₂Cl and Ge–Cl)", "r²SCAN+rVV10": 0.1, "HSE06-D3(BJ)": 0.17, "rev-vdW-DF2": 0.18, "RPBE": 0.21}, {"member": "Si, at neighbouring atoms of two dimers in one row (Si–SiH₂Cl and Si–Cl)", "note": "Its own record lists a doubt.", "r²SCAN+rVV10": -0.98, "HSE06-D3(BJ)": -0.93, "rev-vdW-DF2": -0.99, "RPBE": -0.89}], "agreement": {"margin": 0.03, "all methods but RPBE": {"on_each_member's_sign": {"agree": 2, "disagree": 0}, "on_each_pair's_order": {"agree": 1, "disagree": 0}}, "all methods": {"on_each_member's_sign": {"agree": 2, "disagree": 0}, "on_each_pair's_order": {"agree": 1, "disagree": 0}}, "HSE06-D3(BJ) against r²SCAN+rVV10": {"on_each_member's_sign": {"agree": 2, "disagree": 0}, "on_each_pair's_order": {"agree": 1, "disagree": 0}, "mean_difference": 0.06, "mean_absolute_difference_as_percent_of_the_mean_size": 11.1, "mean_absolute_difference_in_changes_between_members_as_percent_of_their_mean_size": 1.9}, "rev-vdW-DF2 against r²SCAN+rVV10": {"on_each_member's_sign": {"agree": 2, "disagree": 0}, "on_each_pair's_order": {"agree": 1, "disagree": 0}, "mean_difference": 0.035, "mean_absolute_difference_as_percent_of_the_mean_size": 8.3, "mean_absolute_difference_in_changes_between_members_as_percent_of_their_mean_size": 8.3}, "RPBE against r²SCAN+rVV10": {"on_each_member's_sign": {"agree": 2, "disagree": 0}, "on_each_pair's_order": {"agree": 1, "disagree": 0}, "mean_difference": 0.1, "mean_absolute_difference_as_percent_of_the_mean_size": 18.5, "mean_absolute_difference_in_changes_between_members_as_percent_of_their_mean_size": 1.9}}}]}